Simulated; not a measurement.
{"formula": "BaSr2MnS4", "space_group": "Cmcm", "property": "relaxed structure and formation energy", "method": {"name": "r²SCAN+rVV10", "program": "dft", "known_error": "On compounds with a large volume per atom in our tests, it missed measured formation enthalpies by 0.06 eV per atom and volumes by 1.7% on average. Its competing phases and elements may have used one too. Put on one zero, their energies agreed within 0.13 meV per atom in nine of ten, but about one magnetic run in fifty ended in another state."}, "notes": ["A learned potential took the relaxation's first steps, and DFT finished it. No distortion of lower symmetry was looked for, except any that an order of spins or orbitals brings, so the crystal may be unstable against one.", "The hull is built from a list of measured and predicted phases of these elements, in the same method. Most of those were relaxed by a learned potential and then loosely by DFT, which in a few left the potential's cell as it was.", "In our tests the cohesive energies of 22 transition metals missed by 0.4 eV per atom on average, and a compound carries its elements' errors in proportion.", "A label such as S1 counts that element's sites, in the structure's order.", "Our list of phases has no other structure of this formula, so none was compared.", "Its gap is called direct or indirect in the zone of the magnetic cell, which is twice as large as the crystal's primitive cell and folds its bands.", "Without a U, the gap in r²SCAN+rVV10 of a compound with moments on an open d shell can be several times too narrow.", "r²SCAN+rVV10 can choose the wrong magnetic order, or give one to a crystal that really has none."], "values": {"formation_energy_eV_per_atom": -2.116, "energy_above_hull_meV_per_atom": 41, "cohesive_energy_eV_per_atom": 4.85, "band_gap_eV": 2.1, "gap_is_direct": true, "least_direct_gap_eV": 2.1, "density_g_per_cm3": 3.85, "volume_Å3_per_atom": 26.72, "magnetic_order": "antiferromagnetic", "kind_of_order_is_decided_in_this_method": true, "net_moment_μB_per_formula_unit": 0.0, "dimensions_of_bonding": 3, "is_polar": false, "nearest_neighbours_Å": {"Mn–S": 2.36, "Sr–S": 2.89, "Ba–S": 3.25}, "neighbours": {"Ba": "8 S (4 at 3.25, 2 at 3.27 and 2 at 3.95 Å) and 3 Mn (1 at 3.80 and 2 at 3.85 Å) [1 more S at 4.52 Å]", "Sr": "6 S at 2.89 to 3.04 Å [SrS₆ octahedron, angles 81 to 95°]", "Mn": "4 S (2 at 2.36 and 2 at 2.46 Å) [MnS₄ tetrahedron, angles 99 to 117°]", "S1": "4 Sr at 2.89 Å and 2 Ba at 3.95 Å", "S2": "2 Mn at 2.46 Å (117° apart), 2 Sr at 3.03 Å and 2 Ba at 3.27 Å", "S3": "1 Mn at 2.36 Å, 3 Sr (1 at 2.93 and 2 at 3.04 Å) and 2 Ba at 3.25 Å"}, "shortest_distances_of_other_pairs_Å": {"Sr–Mn": 3.59, "Sr–Sr": 3.98}, "lowest_mixture_of_other_formulas": [{"formula": "SrS", "space_group": "Fm-3m", "share_of_atoms": 0.5, "formation_energy_eV_per_atom": -2.489, "structure_is_from": "the Materials Project"}, {"formula": "BaMnS2", "space_group": "Pnma", "share_of_atoms": 0.5, "formation_energy_eV_per_atom": -1.825, "structure_is_from": "the Materials Project"}], "energy_above_that_mixture_meV_per_atom": 41}, "structure": {"cell": {"a": 4.191, "b": 14.064, "c": 14.505}, "sites": [["Ba", "4c", 0, 0.1114, 0.25], ["Sr", "8f", 0, 0.3685, 0.0507], ["Mn", "4c", 0, 0.8414, 0.25], ["S", "4a", 0, 0, 0], ["S", "4c", 0, 0.4329, 0.25], ["S", "8f", 0, 0.2675, 0.6258]], "relaxed_in": "r²SCAN+rVV10", "before_relaxation": {"source": "a calculated one from the Alexandria database", "space_group": "Cmcm", "cell": {"a": 4.232, "b": 14.177, "c": 14.635}, "sites": [["Ba", "4c", 0, 0.1104, 0.25], ["Sr", "8f", 0, 0.3691, 0.0512], ["Mn", "4c", 0, 0.8392, 0.25], ["S", "4a", 0, 0, 0], ["S", "4c", 0, 0.4321, 0.25], ["S", "8f", 0, 0.2672, 0.626]]}}, "notes_on_the_results": {"notes": ["Through its 8 S, Ba shares faces with 2 Ba, edges with 10 Sr and 3 Mn, and corners with 2 Ba, 4 Sr and 2 Mn. Through its 6 S, Sr shares edges with 5 Ba, 5 Sr and 2 Mn, and corners with 2 Ba, 3 Sr (Sr–S–Sr 145 to 180°) and 1 Mn. Through its 4 S, Mn shares edges with 3 Ba and 4 Sr, and corners with 2 Ba, 2 Sr and 2 Mn (Mn–S–Mn 117°).", "The formation energy is relative to bcc Ba, fcc Sr (ferromagnetic in r²SCAN+rVV10, unlike the real metal; the moments lower that metal by about 8 meV per Sr atom), antiferromagnetic δ-Mn (lower in r²SCAN+rVV10 than its usual form) and orthorhombic S₈."]}, "run_times": {"relaxation_and_ground_state": ["The learned potential PET-OMat, first guess at the structure, which DFT may not use (16 atoms): 13 s on 4 vCPUs (AMD EPYC).", "r²SCAN+rVV10 single point, 7 runs (16 atoms, spin-polarised): from 17 s (20 k-points, light settings) to 32 s (24 k-points, light settings) on 4 vCPUs (AMD EPYC), summing to 2.5 min.", "r²SCAN+rVV10 single point, 7 runs (spin-polarised): from 9 s (32 atoms, 10 k-points, light settings) to 27 s (32 atoms, 48 k-points) on 16 vCPUs (AMD EPYC), summing to 96 s.", "r²SCAN+rVV10 relaxation, 2 runs (spin-polarised): 17 s (16 atoms, 24 k-points, 5 steps) and 19 s (32 atoms, 12 k-points, 4 steps) on 16 vCPUs (AMD EPYC).", "r²SCAN+rVV10 single point with band energies, 2 runs (32 atoms, 48 k-points, spin-polarised): 45 s (bands at 24 k-points) and 65 s (bands at 50 k-points) on 16 vCPUs (AMD EPYC).", "Together these used 75 vCPU-minutes."]}}